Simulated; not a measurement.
{"subject": "Segregation of Ti in place of Al to the metastable form of the coincidence interface of RuAl(110) with O-terminated α-quartz SiO2(0001)", "series": ["Guests in place of Al at the metastable form of the coincidence interface of RuAl(110) with O-terminated α-quartz SiO2(0001), in which the guest changes", "Ti in place of Al at the interfaces of RuAl (CsCl type), in which the other material or the faces that meet changes"], "method": "Plane-wave PAW r²SCAN, at a cutoff of 540 eV, with no spin–orbit coupling, zero-point energy or entropy. The periodic cell has 234 sites and one guest for every 1.26 nm² of the interface, 8.4 Å from its images. Its size is fixed, and its second interface, whose atoms are held, is 13.8 Å away across the RuAl. The learned potential PET-MAD proposed forms at the interface from 73 starts. r²SCAN relaxed 11 of those forms, mostly the likeliest to be lowest. The perfect crystal, in a cell of 128 sites, was searched likewise. Throughout, the perfect crystal included, the guest replaces one Al atom. It may prefer another sort of site, which isn't compared here. A guest beside a vacancy wasn't tried, and a large one may lie lower there. Nor was it tried on the sites of the SiO2 or inside that, where it may lie lower. Relaxations ran to 0.015 eV/Å, looser than the program's default, on 3 k-points with a Gaussian smearing of 0.25 eV. Each energy is a single point on 19 k-points, at a smearing of 0.15 eV, with a search for lower electronic states, extrapolated to no smearing. In those the program solves a few k-points and interpolates to the rest, which isn't its default, and the search's trials take a coarser mesh. The other cells' meshes are about as dense. The other methods are such single points on r²SCAN's lowest structures, scaled to their own volume of RuAl: PBEsol (510 eV, lengths × 0.9975) and RPBE (510 eV, lengths × 1.0131). Neighbours are an element's atoms up to 1.25 times as far as its nearest. A segregation energy is a form's energy less that of the guest's lowest form in the perfect crystal, so a negative one means that the interface binds it. Whether the guest would dissolve or precipitate isn't tested.", "known_errors": "In our tests on 6 cases at interfaces, twice the area moved the lowest segregation energy by 0.04 eV on average (8% of the mean size, and at most 0.11 eV), and the change in the work of separation by 0.07 eV on average (8% of the mean size, and at most 0.18 eV). Harder searches on other potentials found a form over 0.05 eV lower, in the bulk or at the interface, in none of 20 random cases, and on the faces in 4 of 20. None of those tests had a compound wire or SiO2. ", "lab_check": "Too few measurements could be compared to pass or fail our segregation energies at interfaces. Against the only one, a loosely measured enthalpy at Al's interface with Al₂O₃, r²SCAN bound the guest too weakly, by 57% of the measured size.", "clean_interface": {"method": "r²SCAN", "surface_cells_of_wire_and_partner": [10, 6], "angle_between_their_shortest_lattice_vectors_deg": 0.0, "wire_strain_percent": 0, "partner_principal_strains_percent": [1.1, -1.0], "wire_thickness_A": 13.8, "partner_thickness_A": 10.8, "wire_atoms_in_a_full_layer": 20, "wire_atoms_added_at_the_interface": 12, "wires_outer_layers": [{"atoms": 12, "spacing_from_the_partners_first_layer_A": 1.1}], "pairs_across_the_interface": {"Al-O": {"shortest_A": 1.73, "within_2.24_A": {"pairs_per_nm2": 11.9, "mean_A": 1.87}}, "Al-Si": {"shortest_A": 2.62, "within_2.78_A": {"pairs_per_nm2": 0.8, "mean_A": 2.62}}, "Ru-O": {"shortest_A": 2.02, "within_2.54_A": {"pairs_per_nm2": 5.6, "mean_A": 2.19}}, "Ru-Si": {"shortest_A": 2.67, "within_3.08_A": {"pairs_per_nm2": 1.6, "mean_A": 2.83}}}, "work_of_separation_J_m2": 5.75, "parted_face": "The faces keep the interface's own arrangement or number of atoms, so they aren't both perfect.", "work_of_adhesion_against_a_perfect_face_J_m2": 5.1, "work_of_parting_one_layer_within_the_wire_J_m2": 2.83, "bonds_that_the_partners_bare_face_formed_A": {"O-O": [1.45, 1.61, 1.61, 1.62, 1.62]}, "partner": "Every layer of it has distorted, by 0.16 to 1.11 Å.", "doubts": ["Some of these results are doubtful; see the notes after them."], "found_by": "learned potentials' searches over translations and the number of the wire's formula units, with the lowest forms relaxed in r²SCAN. The orientation and termination were chosen, and the interface was kept sharp.", "antisites": "The clean interface already has Ru on sites of the crystal's Al (0.5 to 2.6 Å from the plane). Sites here are named by their atoms in the clean cell. So a guest or vacancy in such an atom's place is really on the other sublattice, and its binding includes that antisite's removal, while the other element in its place restores the crystal's order.", "notes_on_the_results": {"doubts": ["It has an electronic state 0.21 eV a cell below the one in which it was relaxed."]}}, "doubts": ["Some of these results are doubtful; see the notes after them."], "in_the_perfect_crystal": [{"form": "in place of Al", "r²SCAN": {"site_without_the_guest": {"neighbours": "8 Ru at a mean 2.58 Å and 6 Al at a mean 2.98 Å", "Voronoi_volume_A3": 13.3}, "guest_to_neighbours_A": {"Ru": [2.61, 2.61, 2.61, 2.61, 2.61, 2.61, 2.61, 2.61], "Al": [2.98, 2.98, 2.98, 2.98, 2.98, 2.98]}, "guest_Voronoi_volume_A3": 13.5, "largest_move_of_the_host_A": 0.02, "guest_Bader_charge_e": 1.5, "guest_Hirshfeld_moment_muB": 0.0}, "PBEsol": {"guest_Hirshfeld_moment_muB": 0.0}, "RPBE": {"guest_Hirshfeld_moment_muB": 0.0}}], "at_the_interface": [{"form": "in place of Al, 2.6 Å from the plane", "such_places_per_nm2": 0.79, "r²SCAN": {"site_without_the_guest": {"neighbours": "9 Ru at a mean 2.67 Å and 4 Al at a mean 3.01 Å", "Voronoi_volume_A3": 14.8}, "guest_to_neighbours_A": {"Ru": [2.53, 2.54, 2.56, 2.58, 2.63, 2.66, 2.67, 2.96, 3.02], "Al": [2.91, 3.01, 3.01, 3.12]}, "guest_Voronoi_volume_A3": 14.9, "largest_move_of_the_host_A": 0.09, "guest_Bader_charge_e": 1.46, "guest_Hirshfeld_moment_muB": 0.0, "segregation_energy_eV": 0.03}, "PBEsol": {"guest_Hirshfeld_moment_muB": 0.0}, "RPBE": {"guest_Hirshfeld_moment_muB": 0.0}}, {"form": "in place of Al, 0.5 Å from the plane", "such_places_per_nm2": 0.79, "r²SCAN": {"site_without_the_guest": {"neighbours": "2 O at a mean 1.92 Å and 4 Ru at a mean 2.85 Å", "Voronoi_volume_A3": 14.7}, "guest_to_neighbours_A": {"O": [2.06, 2.18], "Ru": [2.4, 2.58, 2.77]}, "guest_Voronoi_volume_A3": 15.1, "largest_move_of_the_host_A": 0.23, "guest_Bader_charge_e": 1.6, "guest_Hirshfeld_moment_muB": 0.04, "segregation_energy_eV": 0.04}}, {"form": "in place of Al, 0.6 Å from the plane", "such_places_per_nm2": 0.79, "r²SCAN": {"site_without_the_guest": {"neighbours": "2 O at a mean 1.94 Å", "Voronoi_volume_A3": 14.1}, "guest_to_neighbours_A": {"O": [2.0, 2.21], "Ru": [2.47, 2.52, 2.61, 2.7, 2.89, 2.98], "Si": [2.76]}, "guest_Voronoi_volume_A3": 14.7, "largest_move_of_the_host_A": 0.24, "guest_Bader_charge_e": 1.62, "guest_Hirshfeld_moment_muB": 0.08, "segregation_energy_eV": 0.1}}, {"form": "in place of Al, 0.6 Å from the plane", "such_places_per_nm2": 0.79, "r²SCAN": {"site_without_the_guest": {"neighbours": "2 O at a mean 1.78 Å", "Voronoi_volume_A3": 15.6}, "guest_off_that_site_A": 0.6, "guest_to_neighbours_A": {"O": [1.97, 2.02], "Ru": [2.47, 2.61, 2.64, 2.75, 2.86]}, "guest_Voronoi_volume_A3": 14.4, "largest_move_of_the_host_A": 0.11, "guest_Bader_charge_e": 1.69, "guest_Hirshfeld_moment_muB": 0.02, "segregation_energy_eV": 0.14}}, {"form": "in place of Al, 0.2 Å from the plane", "such_places_per_nm2": 0.79, "r²SCAN": {"site_without_the_guest": {"neighbours": "3 O at a mean 1.92 Å", "Voronoi_volume_A3": 12.7}, "guest_to_neighbours_A": {"O": [1.91, 1.98, 2.35], "Ru": [2.54, 2.61, 2.89, 2.89]}, "guest_Voronoi_volume_A3": 13.7, "largest_move_of_the_host_A": 0.2, "guest_Bader_charge_e": 1.79, "guest_Hirshfeld_moment_muB": 0.07, "segregation_energy_eV": 0.16}}, {"form": "in place of Al, 2.6 Å from the plane", "such_places_per_nm2": 0.79, "r²SCAN": {"site_without_the_guest": {"neighbours": "10 Ru at a mean 2.67 Å and 4 Al at a mean 3.22 Å", "Voronoi_volume_A3": 14.4}, "guest_to_neighbours_A": {"Ru": [2.45, 2.54, 2.57, 2.6, 2.63, 2.68, 2.68, 2.79, 2.96, 3.0], "Al": [3.01, 3.02, 3.09, 3.71]}, "guest_Voronoi_volume_A3": 14.6, "largest_move_of_the_host_A": 0.12, "guest_Bader_charge_e": 1.49, "guest_Hirshfeld_moment_muB": 0.05, "segregation_energy_eV": 0.16}}, {"form": "in place of Al, 2.6 Å from the plane (the roomiest site)", "such_places_per_nm2": 0.79, "r²SCAN": {"site_without_the_guest": {"neighbours": "6 Ru at a mean 2.59 Å and 5 Al at a mean 2.98 Å", "Voronoi_volume_A3": 17.2}, "guest_to_neighbours_A": {"Ru": [2.56, 2.57, 2.6, 2.64, 2.64, 2.68], "Al": [2.93, 2.95, 2.96, 3.01, 3.14, 3.62]}, "guest_Voronoi_volume_A3": 17.5, "largest_move_of_the_host_A": 0.25, "guest_Bader_charge_e": 1.46, "guest_Hirshfeld_moment_muB": 0.01, "segregation_energy_eV": 0.36}}, {"form": "in place of Al, 3.0 Å from the plane (the tightest site)", "such_places_per_nm2": 0.79, "r²SCAN": {"site_without_the_guest": {"neighbours": "8 Ru at a mean 2.52 Å and 4 Al at a mean 2.95 Å", "Voronoi_volume_A3": 12.6}, "guest_to_neighbours_A": {"Ru": [2.4, 2.42, 2.42, 2.59, 2.61, 2.62, 2.63, 2.7], "Al": [2.83, 2.84, 3.02, 3.15]}, "guest_Voronoi_volume_A3": 12.9, "largest_move_of_the_host_A": 0.09, "guest_Bader_charge_e": 1.42, "guest_Hirshfeld_moment_muB": 0.0, "segregation_energy_eV": 0.53}}], "lowest_form": {"segregation_energy_eV": {"r²SCAN": 0.03, "PBEsol": -0.04, "RPBE": 0.01}, "agreement": "In r²SCAN, PBEsol and RPBE the value is within 0.05 eV of zero."}, "cohesion": {"method": "The cell is parted between its two materials by 13 Å of vacuum, with a dipole correction, and relaxed. The change in the work of separation is the guest's energy on the faces less that in its lowest form at the interface (Rice and Wang's measure), so a positive one strengthens it and a negative one embrittles it. This is ideal brittle parting, with no plasticity, and it matters only as far as the guest gathers there. r²SCAN relaxed 3 of the potential's forms on the faces. The two materials stay joined at the cell's second interface.", "lab_check": "This sort missed its lab check, of the sign of a guest's effect on adhesion. With the guest in the lowest form that counted on either face, r²SCAN (in some cases r²SCAN+rVV10) had the right sign in 12 of 13 cases where it lowers a measured adhesion, and in 6 of 11 where it raises one (3 of 11 before we found values on oxides' faces unsound, and stopped counting them). With the guest kept on the wire's face those were 9 of 13 and 9 of 11. Most of the measurements are loose, and a bare face can be far more reactive than a real one.", "doubts": ["The bare oxygen-rich face is far more reactive than a real one, and the lowest way of pairing its oxygens wasn't searched for.", "Some of these results are doubtful; see the notes after them."], "with_the_guest_on_the_face_of_the_wire": {"form": "in place of Al, 2.1 Å beneath the outermost plane of the face of RuAl", "r²SCAN": {"site_without_the_guest": {"neighbours": "10 Ru at a mean 2.68 Å and 3 Al at a mean 3.05 Å", "Voronoi_volume_A3": 14.4}, "guest_to_neighbours_A": {"Ru": [2.46, 2.53, 2.55, 2.56, 2.6, 2.6, 2.61, 3.0, 3.04, 3.05], "Al": [3.01, 3.02, 3.02]}, "guest_Voronoi_volume_A3": 14.5, "largest_move_of_the_host_A": 0.06, "guest_Bader_charge_e": 1.48, "guest_Hirshfeld_moment_muB": 0.02, "change_in_work_function_eV": -0.04, "segregation_energy_eV": 0.1}, "PBEsol": {"guest_Hirshfeld_moment_muB": 0.0}, "RPBE": {"guest_Hirshfeld_moment_muB": 0.0}, "change_in_work_of_separation_eV_per_guest": {"r²SCAN": 0.06, "PBEsol": 0.07, "RPBE": 0.06}, "at_this_coverage": {"r²SCAN": {"J_m2": 0.01, "percent_of_the_clean_work": 0.1}}, "agreement": "The methods agree on the sign. In r²SCAN, PBEsol and RPBE it raises the work of this parting, which may not be the easiest. They span 0.01 eV, or 14% of the largest."}, "with_the_guest_on_the_face_of_the_other_material": "No value is given. That parting may be the easier one.", "notes_on_the_results": {"doubts": ["In r²SCAN, PBEsol and RPBE, on the faces, the cell without the guest is magnetic, and the guest can change its moments.", "The clean RuAl parts more easily within itself, so this isn't where the joint would break, and its own atoms may also gain by staying on the other face.", "So its faces are metastable, and the value of a guest that disturbs them is unsure by up to about 2.1 eV."]}}, "structure": {"about": "The lowest form at the interface, relaxed in r²SCAN, in Å, from the guest outwards. The interface is normal to z.", "cell": [[0.0, 8.436, 0.0], [-14.914, 0.0, 0.0], [-0.378, -0.368, 24.604]], "atoms": "Ti 0.00 0.00 0.00; Ru -1.39 0.01 -2.11; Ru -1.41 2.11 0.11; Ru 1.69 -0.01 1.92; Ru -1.43 -2.14 0.06; Ru 1.60 2.09 0.00; Ru 1.56 0.01 -2.15; Ru 1.67 -2.08 0.06; Al -2.91 0.03 -0.12; Ru 0.18 -2.23 1.94; Al 0.12 -2.11 -2.14; Al 0.10 2.14 -2.13; Ru 0.09 2.15 2.12; Al 3.11 0.00 -0.32; O 0.58 0.68 3.45; O -1.13 -1.29 3.43; Al -2.61 -1.66 2.41; Al -2.99 1.67 2.17; Al -2.89 2.13 -2.12; Al -2.89 -2.10 -2.18; Al 0.28 4.20 0.03; Al 0.11 0.02 -4.26; Al 3.12 2.13 -2.15; Al 3.15 -2.08 -2.21; Si -0.35 -0.26 4.39; Ru 4.00 0.22 1.86; Al 3.03 2.87 2.00; O -3.50 0.08 3.09; Ru -4.26 -2.10 0.14; Ru -1.21 4.14 2.01; O 1.86 2.85 3.40; Ru -4.38 0.01 -2.12; Ru -1.37 4.24 -2.03; Ru -1.37 2.12 -4.22; Ru -1.37 -2.09 -4.24; Ru -4.48 2.11 0.11; Ru 1.61 -2.10 -4.24; Ru 1.64 4.23 -2.08; Ru 1.61 2.15 -4.24; Al 3.80 -2.40 2.21; Ru 4.56 2.12 0.11; Al -2.95 4.16 0.04; Al -2.87 0.02 -4.25; Ru 4.64 0.04 -2.19; Ru 4.74 -2.04 -0.04; Ru 3.15 -4.08 -0.02; Al 3.10 0.03 -4.28; O -2.65 -3.29 3.28; O -1.40 0.69 5.16; O 0.63 -0.96 5.47; O 4.18 -1.30 3.58; Al -5.87 -0.08 -0.01; O -3.91 2.86 3.41; Al 0.10 4.24 -4.22; O 1.44 -3.34 4.83; O 3.54 -3.90 3.13; Al 6.15 0.12 -0.07; Si -4.78 -0.28 4.12; Si 2.51 4.02 4.30; O -1.92 3.25 5.17; Ru -4.34 4.23 -2.12; Ru -4.37 -2.09 -4.24; Ru -4.35 2.13 -4.25; O 4.03 0.96 4.97; Ru -1.35 0.02 -6.37; Si -1.36 2.01 6.07; Al -5.33 3.10 2.17; Al -5.85 -2.09 -2.08; Ru 1.59 0.04 -6.37; Al -2.84 4.24 -4.20; Al -5.86 2.14 -2.19; Ru 4.60 2.15 -4.23; Ru 4.62 4.24 -2.10; Si 1.29 -2.30 6.07; Si 5.04 -0.13 4.30; Ru 4.60 -2.09 -4.30; Si -3.11 3.99 4.32; Al -5.93 -2.31 2.02; O 5.91 0.55 3.10; Al 0.14 -2.09 -6.37; Al 0.10 2.14 -6.37; Al 3.11 4.24 -4.22; Al 6.11 2.13 -2.08; O -5.77 -1.27 3.39; Al 6.10 -2.07 -2.25; O -4.08 -0.98 5.41; Al 6.21 2.01 2.13; O 0.15 2.26 6.60; Al -5.86 -4.08 -0.18; Al -5.85 0.03 -4.25; Al -2.83 2.13 -6.35; Al -2.87 -2.08 -6.36; O -2.15 -2.23 6.62; Al 6.05 4.17 0.03; O 3.37 3.47 5.54; Al 3.07 -2.06 -6.38; O -5.64 0.99 4.69; Al 3.13 2.12 -6.38; Al 6.11 0.03 -4.26; Ru -7.20 2.16 0.12; Si 3.84 2.04 6.14; O 2.75 -2.06 6.71; Si -3.72 -2.31 6.22; Ru -7.31 0.03 -2.13; O -4.04 -3.65 5.37; Ru -4.35 0.03 -6.35; Ru 7.42 -2.09 0.02; Ru -1.37 4.25 -6.33; O 2.67 1.53 7.13; O 0.30 -2.87 7.23; Ru 1.64 4.23 -6.33; Ru 4.61 0.02 -6.36; O -2.29 1.73 7.36; O 6.42 3.21 3.37; O -6.21 -3.95 3.02; Si 1.22 1.81 7.76; O 5.97 -0.69 5.49; Si -1.16 -2.56 7.85; Al -5.86 4.24 -4.20; Al 0.12 0.02 -8.51; O 0.78 0.43 8.47; Al 6.10 4.25 -4.27; O -4.75 2.32 6.77; Si -6.07 1.96 5.92; Ru -7.32 -2.08 -4.26; Ru -4.36 4.24 -6.29; Ru -7.35 2.14 -4.25; Ru -7.38 4.24 -2.13; O 6.77 -3.04 4.75; Ru -1.36 -2.11 -8.49; Al -2.79 0.03 -8.41; Al -5.85 -2.08 -6.36; Ru 1.60 2.13 -8.49; Al -5.85 2.13 -6.37; Ru 4.57 4.26 -6.36; Ru 1.62 -2.08 -8.53; O 5.24 2.25 6.91; Al 3.08 0.03 -8.41; Ru -1.39 2.22 -8.62; Si -3.78 1.88 7.97; Al 6.05 2.15 -6.36; O -1.12 -1.31 8.88; Si 3.88 -2.55 7.77; Si 6.45 -2.13 6.04; Al 6.12 -2.09 -6.40; O -6.67 3.32 5.30; O -4.58 -2.41 7.57; O 5.29 -2.76 6.99; Al 0.22 4.28 -8.36; O 1.30 3.01 8.84; Si -7.43 4.10 4.11; Si -0.18 -0.21 9.60; O -1.69 -3.85 8.64; O -4.31 0.49 8.60; Ru -7.35 0.03 -6.35; Ru -4.30 2.10 -8.47; Ru -4.39 -2.03 -8.52; Al -2.95 4.29 -8.34; O 4.00 -1.40 8.90; Ru 4.56 -2.07 -8.49; Ru 4.62 2.12 -8.56; O 3.45 -3.93 8.50; Al 3.10 4.24 -8.50; O -7.10 -1.92 6.87; O -7.17 1.34 6.94; Si 6.42 1.64 7.82; Al -5.91 0.07 -8.39; O -3.75 3.00 9.13; O -1.05 0.98 10.23; Si -6.11 -2.37 8.05; O 5.97 0.25 8.50; Al 6.11 0.02 -8.47; Ru -7.34 4.24 -6.35; Si 2.36 3.97 9.59; Al 0.25 1.86 -10.52; Ru -1.51 0.04 -10.59; Al 0.09 -1.91 -10.54; Ru 1.86 -0.03 -10.61; Si 4.95 -0.31 9.62; O 1.62 -3.21 10.25; O 0.64 -0.91 10.80; Si -2.70 4.04 9.78; Al -5.79 4.22 -8.38; O 4.07 0.88 10.24; Al -2.78 -2.21 -10.49; Si -5.18 -0.15 9.80; Al 3.04 2.42 -10.45; Ru -1.38 4.11 -10.28; Al 6.02 4.27 -8.42; O -6.16 -1.31 9.27; Al 3.11 -2.34 -10.53; Ru -4.39 -0.08 -10.37; Al -3.05 2.12 -10.77; Ru 4.51 0.12 -10.49; O -6.51 -3.84 8.57; Ru -7.29 -2.13 -8.56; O -3.56 -3.19 10.42; Ru 7.53 2.16 -8.48; O 6.70 2.70 9.02; Ru 1.30 4.25 -10.67; O -1.87 3.34 10.97; O 3.04 3.15 10.80; O -4.16 -0.71 10.92; Si -1.29 1.94 11.51; Si 1.22 -2.26 11.49; Al -5.80 2.10 -10.36; Ru -4.37 4.26 -10.46; Al 6.01 -1.92 -10.41; O -6.12 0.95 10.49; Si 3.75 1.88 11.47; O 5.76 -0.96 10.83; Si -3.67 -2.08 11.58; O -1.98 -1.57 -12.09; O -2.00 1.58 -12.14; Ru 4.79 4.23 -10.65; O 0.55 -2.67 -12.13; O 0.39 2.59 -12.17; O 3.23 1.47 -11.99; O 2.80 -1.46 -12.10; Al -5.93 -2.15 -10.83; O 6.44 -3.39 10.26; Al 6.17 2.04 -10.79; O -4.34 -2.19 -11.83; Ru -7.26 0.00 -10.56; Si -7.46 3.94 9.69; O -4.58 2.49 -11.96; O -6.55 3.47 10.95; Si 6.27 -2.34 11.49; Si -6.24 2.05 11.64; O 5.59 -2.56 -12.04; Ru 7.60 4.22 -10.37; O 5.40 2.80 -12.28; O -7.02 2.03 -11.85; O -6.93 -1.61 -12.26"}, "notes_on_the_results": {"doubts": ["The clean interface is only metastable. ", "In r²SCAN, at the interface, the final single point has forces of up to 0.25 eV/Å, so the form may lie somewhat lower.", "In r²SCAN and RPBE, at the interface, the cell without the guest is magnetic, which may be an artefact."]}, "run_times": ["relaxations with the learned potential PET-MAD, which propose the guest's sites, 3 runs (128 to 234 atoms): 53 to 554 s each on 16 vCPUs (AMD EPYC, Intel Xeon).", "r²SCAN relaxation, 2 runs (128 atoms): 159 to 174 s each on 8 vCPUs (AMD EPYC).", "r²SCAN single point, with a search for lower electronic states, in the DFT code, 11 runs (128 to 234 atoms): 33 to 374 s each on one H100.", "r²SCAN single point, with a search for lower electronic states, in the DFT code (128 atoms): 258 s on 16 vCPUs (AMD EPYC).", "PBEsol stresses of the perfect crystal, for its lattice, in the DFT code (2 atoms): 5 s on 16 vCPUs (AMD EPYC).", "PBEsol single point, with a search for lower electronic states, in the DFT code (128 atoms): 132 s on 16 vCPUs (AMD EPYC).", "PBEsol single point, with a search for lower electronic states, in the DFT code, 3 runs (128 to 234 atoms): 25 to 109 s each on one H200.", "RPBE stresses of the perfect crystal, for its lattice, in the DFT code (2 atoms): 5 s on 16 vCPUs (AMD EPYC).", "RPBE single point, with a search for lower electronic states, in the DFT code (128 atoms): 151 s on 16 vCPUs (Intel Xeon).", "RPBE single point, with a search for lower electronic states, in the DFT code, 3 runs (128 to 234 atoms): 24 to 135 s each on one H200.", "r²SCAN relaxation, 14 runs (234 atoms): 276 to 1,185 s each on 16 vCPUs (AMD EPYC, Intel Xeon).", "r²SCAN single point, with a search for lower electronic states, in the DFT code, 2 runs (234 atoms): 211 to 313 s each on one H200.", "PBEsol single point, with a search for lower electronic states, in the DFT code, 3 runs (234 atoms): 60 to 123 s each on one H100.", "RPBE single point, with a search for lower electronic states, in the DFT code, 3 runs (234 atoms): 81 to 163 s each on one H100.", "r²SCAN relaxation (234 atoms): 61 s on one H200.", "r²SCAN relaxation, 4 runs (234 atoms): 59 to 69 s each on one H100."]}